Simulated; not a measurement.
{"formula": "Cs2PuCl6", "space_group": "P-3m1", "property": "relaxed structure and formation energy", "method": {"name": "r²SCAN+rVV10", "program": "dft", "known_error": "On compounds of Pa to Cm in our tests, with or without rVV10, it missed over 50 measured formation enthalpies by 0.07 to 0.08 eV per atom and 147 volumes by 2.2% on average."}, "notes": ["A learned potential took the relaxation's first steps, and DFT finished it. No distortion of lower symmetry was looked for, except any that an order of spins or orbitals brings, so the crystal may be unstable against one.", "The values with spin–orbit coupling rest on a further run, with no atom moved and the spins started along c. All the others leave it out. With Pa to Cm we haven't tested the coupling's effect on the formation energy, which can differ much between functionals.", "The hull is built from a list of measured and predicted phases of these elements, in the same method. Most of those were relaxed by a learned potential and then loosely by DFT, which in a few left the potential's cell as it was.", "In our tests the cohesive energies of Th to Cm missed by up to 1 eV per atom.", "The density takes Pu's mass number as 244.", "The formation energy is relative to bcc Cs, distorted δ-Pu (not its usual form, antiferromagnetic in r²SCAN+rVV10, unlike the real metal) and Cl₂ molecules.", "A partly filled 5f shell has several states in r²SCAN, and a calculation can end in one that is up to 0.1 eV per atom above the lowest, with another gap and another ranking of the magnetic orders.", "The moments on plutonium are the spins alone, without the orbital moment, which opposes the spin and is usually as large or larger. The real moments on plutonium, and their order, may be quite different, or they may vanish.", "Plutonium has no stable isotope, so this crystal is radioactive.", "r²SCAN+rVV10 can choose the wrong magnetic order, or give one to a crystal that really has none."], "caution": "Some of these results are doubtful; see the notes after them.", "values": {"formation_energy_eV_per_atom": -2.355, "energy_above_hull_meV_per_atom": 0, "cohesive_energy_eV_per_atom": 3.81, "band_gap_eV": 1.21, "gap_is_direct": true, "least_direct_gap_eV": 1.21, "density_g_per_cm3": 4.24, "volume_Å3_per_atom": 31.42, "magnetic_order": "ferromagnetic", "kind_of_order_is_decided_in_this_method": false, "net_moment_μB_per_formula_unit": 4.0, "formation_energy_with_spin_orbit_eV_per_atom": -2.368, "band_gap_with_spin_orbit_eV": 1.36, "dimensions_of_bonding": 3, "is_polar": false, "nearest_neighbours_Å": {"Pu–Cl": 2.6, "Cs–Cl": 3.63}, "neighbours": {"Cs": "12 Cl (3 at 3.63, 3 at 3.66 and 6 at 3.71 Å) [CsCl₁₂ anticuboctahedron]", "Pu": "6 Cl at 2.60 Å [PuCl₆ octahedron]", "Cl": "1 Pu at 2.60 Å and 4 Cs (1 at 3.63, 1 at 3.66 and 2 at 3.71 Å)"}, "lowest_mixture_of_other_formulas": [{"formula": "Cs3PuCl6", "space_group": "C2/c", "share_of_atoms": 0.635, "formation_energy_eV_per_atom": -2.456, "structure_is_by_analogy": true}, {"formula": "PuCl4", "space_group": "C2/c", "share_of_atoms": 0.238, "formation_energy_eV_per_atom": -2.151, "structure_is_by_analogy": true}, {"formula": "CsCl3", "space_group": "Pnma", "share_of_atoms": 0.127, "formation_energy_eV_per_atom": -1.332, "structure_is_by_analogy": true}], "energy_above_that_mixture_meV_per_atom": -114}, "measured": ["Measured at an unlisted temperature: a = 7.450 Å and c = 6.040 Å (Zachariasen, Acta Crystallographica 1, 268, 1948; COD 2310852). The relaxed volume is 2.6% smaller. In the measured cell, the relaxed fractional coordinates put every atom within 0.09 Å of its measured place.", "Measured: formation enthalpy -1982 kJ/mol, or -2.282 eV/atom (298.15 K, selected value of the NEA critical review).", "Measured: formation enthalpy -466.9 kcal/mol (298 K, solution calorimetry).", "Measured: formation enthalpy -1982 kJ/mol (298.15 K, selected value of the NEA critical review).", "Measured: volume 32.26 Å³/atom (diffraction)."], "structure": {"cell": {"a": 7.413, "c": 5.943}, "sites": [["Cs", "2d", "1/3", "2/3", 0.2638], ["Pu", "1a", 0, 0, 0], ["Cl", "6i", 0.1691, 0.8309, 0.7602]], "relaxed_in": "r²SCAN+rVV10", "before_relaxation": {"source": "a measured one from the Crystallography Open Database", "space_group": "P-3m1", "cell": {"a": 7.45, "c": 6.04}, "sites": [["Cs", "2d", "1/3", "2/3", 0.25], ["Pu", "1a", 0, 0, 0], ["Cl", "6i", 0.17, 0.83, 0.75]]}}, "notes_on_the_results": {"notes": ["Another structure of this formula, one built by analogy with a form of Rb₂PuCl₆, in space group P6_3mc, lies 2 meV per atom above the crystal, which counts as a tie, and has nearly the same volume.", "The relaxed crystal is itself among the listed phases, one from the Materials Project, and the Materials Project or the COD lists a sample in its space group.", "The magnetic order is undecided, since an order that lay near or below parallel spins in rougher runs has no final run on this structure.", "A distortion to a lower symmetry strains the crystal by up to 0.6% and shifts atoms by up to 0.02 Å, which is averaged out in the structure that is given.", "The band gap is direct, at L. Both edges of the gap belong to the majority spin. The conduction bands are as low at M, to within 0.01 eV. r²SCAN puts the filled 5f levels of plutonium too high and the empty ones too low, so the real gap may be much wider than r²SCAN's, as it was by 1.5 to 2 eV in our tests of three dioxides."]}, "run_times": {"relaxation_and_ground_state": ["r²SCAN+rVV10 single point, 3 runs (9 atoms, spin-polarised): from 36 s (60 k-points, light settings) to 59 s (36 k-points) on 4 vCPUs (AMD EPYC), summing to 2.2 min.", "r²SCAN+rVV10 single point, 9 runs (spin-polarised): from 23 s (18 atoms, 36 k-points, light settings) to 90 s (18 atoms, 72 k-points) on 16 vCPUs (AMD EPYC), summing to 6.4 min.", "r²SCAN+rVV10 relaxation, 2 runs (spin-polarised): 78 s (9 atoms, 80 k-points, 7 steps) and 2.4 min (18 atoms, 16 k-points, 6 steps) on 16 vCPUs (AMD EPYC).", "r²SCAN+rVV10 single point with band energies, 3 runs (9 atoms, 150 k-points, spin-polarised): from 41 s (bands at 27 k-points) to 54 s (bands at 79 k-points) on 16 vCPUs (AMD EPYC), summing to 2.4 min.", "r²SCAN+rVV10 single point with band energies (9 atoms, 24 k-points, bands at 13 k-points, spin-polarised): 68 s on 4 vCPUs (AMD EPYC).", "r²SCAN+rVV10+SOC single point with band energies, 2 runs (9 atoms, 24 k-points): 82 s (bands at 13 k-points) and 4.7 min (with a search for the band edges over many further k-points) on 16 vCPUs (AMD EPYC).", "Together these used 5.2 vCPU-hours."]}}